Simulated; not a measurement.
{"formula": "Ba2NpI8", "space_group": "C2/m", "property": "Bader charges", "method": {"name": "r²SCAN+U (U = 1 eV on Np), with Bader's analysis of the density", "program": "our DFT code", "known_error": "In our tests on over 100 crystals, our DFT code's and VASP's mean charges of an element differed by 0.01 e in the median, and by about 0.3 e at most, in perchlorates, where our DFT code's match a calculation with all the electrons."}, "notes": ["Sites are numbered by element in the order of the structure's list, and are given only where an element's atoms differ by 0.05 e or more.", "A Bader charge is not an oxidation state: in a salt it's usually smaller, and in an alloy it also counts how the atoms share the space.", "Our own script averages the atoms' charges, and gives any maximum of the density on a bond between two like atoms of a non-metal or metalloid to those atoms.", "The values leave out spin–orbit coupling.", "The remaining notes are on the crystal's structure and ground state.", "The ground state's moments on neptunium are the spins alone, without the orbital moments that spin–orbit coupling brings. The real moments on neptunium, and their order, may be quite different, or they may vanish.", "r²SCAN+U can choose the wrong magnetic order, or give one to a crystal that really has none."], "values": {"mean_charges_e": {"Ba": 1.54, "Np": 1.93, "I": -0.63}, "charges_of_unlike_sites_e": {"I1": -0.57, "I2": -0.76, "I3": -0.58}, "mean_basin_volumes_Å3": {"Ba": 31.0, "Np": 21.4, "I": 53.7}}, "structure": {"cell": {"a": 17.373, "b": 7.666, "c": 8.53, "beta": 91.92}, "sites": [["Ba", "4i", 0.1364, 0, 0.5453], ["Np", "2a", 0, 0, 0], ["I", "4i", 0.1706, 0, 0.9512], ["I", "4i", 0.3158, 0, 0.4214], ["I", "8j", 0.021, 0.2548, 0.2653]], "relaxed_in": "r²SCAN+U (U = 1 eV on Np)", "starting_structure": "a calculated one from the Alexandria database"}, "ground_state": {"method": "r²SCAN+U", "program": "our DFT code", "energy_above_hull_meV_per_atom": 89, "magnetic_order": "antiferromagnetic"}, "notes_on_the_results": {"notes": ["The basins leave out 10% of the cell, where the density is under 0.001 electrons per bohr³."]}, "run_times": {"this_property": ["Our DFT code, r²SCAN+U single point with Bader charges (22 atoms, 64 k-points, spin-polarised): 2.1 min on 16 vCPUs (AMD EPYC)."]}}